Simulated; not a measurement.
{"formula": "Zr6Pt7Al16", "space_group": "Fm-3m", "property": "plasma frequency and Fermi velocity", "method": {"name": "r²SCAN", "program": "The DFT code and BoltzTraP2 26.3.1", "known_error": "In our tests on 28 metals, its plasma frequencies missed the measured ones by 13% in the median and were mostly too high, most of all in the magnets Fe and FeSn, at 1.7 and 2.6 times the measured."}, "notes": ["BoltzTraP2 interpolated the bands from 120 irreducible k-points. The sums over the Fermi surface are at 300 K, without spin–orbit coupling. The plasma frequency is Drude's, unscreened. All electrons are taken to have one mean free path λ, which isn't calculated. Correlations that make electrons heavier are left out."], "structure": {"cell": {"a": 12.353}, "sites": [["Zr", "24e", 0.3137, 0, 0], ["Pt", "4a", 0, 0, 0], ["Pt", "24d", 0, 0.25, 0.25], ["Al", "32f", 0.1202, 0.1202, 0.1202], ["Al", "32f", 0.3341, 0.3341, 0.3341]], "relaxed_in": "r²SCAN", "starting_structure": "a calculated one from the Materials Project"}, "values": {"plasma_frequency_eV": 2.7, "rms_fermi_velocity_1e5_m_per_s": 3.6, "resistivity_times_mean_free_path_1e-16_ohm_m2": 29.4}, "ground_state": {"method": "r²SCAN", "program": "dft", "energy_above_hull_meV_per_atom": 0, "magnetic_order": "none"}, "run_times": {"this_property": ["r²SCAN single point with band energies, 7 runs (29 atoms, 5×5×5 k-mesh): from 6 s (bands at 16 k-points) to 44 s (bands at 320 k-points) on 16 vCPUs (AMD EPYC), summing to 2.9 min.", "BoltzTraP2, band interpolation and Boltzmann transport, 4 runs (29 atoms, 7 bands): from 4 s (56 irreducible k-points) to 5 s (120 irreducible k-points) on 4 vCPUs (AMD EPYC), summing to 19 s.", "Together these used 47 vCPU-minutes."]}}